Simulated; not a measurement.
{"reaction": "[La(C₂H₆O₇P₂)(H₂O)₆]⁺ ⇌ [La(C₂H₅O₇P₂)(H₂O)₅] + H₂O + H⁺", "what": "Loss of a proton from La(III) with 1 × 1-hydroxyethane-1,1-diphosphonate, at a net charge of +1", "ligand": {"name": "1-hydroxyethane-1,1-diphosphonate", "as_a_neutral_molecule": "C₂H₈O₇P₂", "SMILES_without_its_movable_protons,_and_with_its_donors_numbered": "[O-:1]P([O-:2])(=[O:3])C(C)([O-:7])P([O-:4])([O-:5])=[O:6]"}, "about": "An equilibrium in water at 25 °C and infinite dilution, of the sort that decides what wet etches, cleans and polishes dissolve and keep in solution. A complex here has one central atom, and is given in its lowest form found, with whatever number of bound waters that has. Ions and ligands are crossed to fill series, so many of these species would really precipitate, polymerise or react further, or form too slowly to be seen, and none of that is considered.", "series": ["Loss of a proton from M(III) with 1 × 1-hydroxyethane-1,1-diphosphonate, at a net charge of +1", "Loss of a proton from La(III) with 1 × L, at a net charge of +1", "Loss of a proton from La(III) with n × 1-hydroxyethane-1,1-diphosphonate, at a net charge of +3 − 2n", "Loss of a proton from La(III) with 1 × 1-hydroxyethane-1,1-diphosphonate, at a net charge of q"], "method": {"solvent": "There are two models of the water, both inside a continuum. The fuller one gives each solute 12 explicit outer waters, beyond any that are bound to its centre. The other has no outer waters. The continuum has no hydrogen bonds, and hydrates small or highly charged ions too weakly, so without outer waters a reaction that neutralises charge is often too favourable by many powers of ten.", "structures": "The learned potential OrbMol-v2, with a cheap continuum and corrections from DFT, searched the number of bound waters, the donors, the protons' places, the shape and the conformation. The lowest forms were then relaxed in B3LYP-D4 by PySCF, in C-PCM water with SMD's radii, with def2-SVP on H to F, def2-TZVP on heavier atoms (less the main groups' f functions), and diffuse functions on N, chalcogens and halogens. They were ranked by their free energy in ωB97M-V, the main method, less 8 kJ/mol for each bound water, which is our estimate of its gain from outer waters. The lowest was given outer waters, as were any close second and any likely form with one or two more bound waters, which may last only among outer ones. The lowest of those was then taken, by that method and the potential's vibrations, or by DFT's own where those were in doubt. It's used in every method. The model with no outer waters uses the form from which that cluster was begun, which needn't be its own lowest. Except under its clusters, a species is described below as it is with no outer waters.", "outer_waters": "The learned potential searched about 250 arrangements of the outer waters on that form, and B3LYP-D4 relaxed the whole of the likeliest cluster in which the solute keeps its protons and ligands. Its vibrations are from one-sided differences of DFT's forces, less the potential's estimate of their anharmonic error. A solute X has the chemical potential of X(H₂O)₁₂, less that of (H₂O)₁₂ at a twelfth of the liquid's concentration. One minimum so stands for the liquid's many arrangements. Bound waters may come off as it relaxes, which leaves more than 12 outer ones, and those further ones are subtracted at water's own chemical potential. The solute's conformation isn't searched again among the waters, so it may keep an inner hydrogen bond that they would really open. A free ligand, or an ion with only water's ligands, usually has the mean of two or three independent searches. Any CCSD(T) value with outer waters is ωB97M-V's, plus what CCSD(T) changes in the reaction without them, in which each proton is for this counted as H₃O⁺ less H₂O. There is none if a species has another form among the waters.", "free_energies": "All methods share the terms for nuclear motion: a rigid rotor with B3LYP-D4's unscaled harmonic vibrations, from differences of its forces, with Grimme's free-rotor entropy for modes under about 100 cm⁻¹. Small imaginary wavenumbers, which waters' nearly free turns often give, count as real. The terms include the spin's multiplicity and the symmetry number, which for a complex and its clusters is that of its donors on the nearest ideal polyhedron, halved if it's chiral and its ligand isn't. A linear complex has the whole molecule's, if that is larger. Other forms, conformers and orbital degeneracy aren't counted. Solutes are at 1 mol/L, and water is the pure liquid.", "stand_ins": "So it searched again, with a closed-shell element standing in for the centre, for the forms and outer waters of [La(C₂H₆O₇P₂)(H₂O)₆]⁺, and for the forms and outer waters of [La(C₂H₅O₇P₂)(H₂O)₅]. DFT relaxed both results with the real element, and the second was taken if it was clearly lower or a new form.", "energies": "Final energies are single points by PySCF, in the def2-TZVPD basis with density fitting, in SMD's continuum of water at 25 °C, with SMD18's radii for Br and I and at least 2 Å for each metal. Elements past Kr have def2's scalar-relativistic core potentials, and there is no other relativity, no spin–orbit coupling and no counterpoise correction. The second continuum is C-PCM, with 1.2 times the van der Waals radii (1.32 Å for H, and at least 2.4 Å for metals) and no surface tensions. The values in a vacuum are on the same structures. There most ions with two or more negative charges don't bind their last electrons, which only the basis holds in.", "water": "With outer waters, a water molecule's chemical potential is the step from (H₂O)₁₂ to (H₂O)₁₃, by the means of about 16 searches of each. Without them, it's that of one molecule in the continuum, at 55.34 mol/L.", "protons": "With outer waters, the proton's chemical potential is calculated, as the step from (H₂O)₁₂ to H⁺(H₂O)₁₂. Without them it isn't calculated: its hydration free energy is −1112.5 kJ/mol, which Tissandier and colleagues derived from measurements (as given by Kelly, Cramer and Truhlar, J. Phys. Chem. B 111, 408).", "properties": "Charges, spins and Wiberg's bond orders are of ωB97M-V's orbitals in SMD, in intrinsic atomic orbitals that are built on the free atoms' Hartree–Fock orbitals. The frontier levels are that calculation's too, where the lowest empty one is often a diffuse state, and the dipole is about the centre of mass.", "tests": "Of 464 species that were searched again with twice the starts, 13 came out over 14 kJ/mol lower with outer waters, which is 2.5 powers of ten in a constant, and 13 as much higher. The largest fall was 25 kJ/mol. Of 925 searches of outer waters on ions that had several, 1 ended over 25 kJ/mol above their middle one, or the lower of two. Such a stray is left out, but wouldn't be noticed in a complex with a ligand, which nearly always has only one. In 189 reactions with no outer waters, ωB97M-V/def2-QZVPPD was 2.9 kJ/mol from the main method on average (4.2% of their free energies' mean size). In 189 reactions with no outer waters, ωB97M-V by Psi4 was 0.9 kJ/mol from the main method on average (1.3% of their free energies' mean size).", "runs": "The runs below include those on rival forms, whose warnings needn't apply to the forms that are used."}, "results": [{"model": "with 12 outer waters", "equation": "[La(C₂H₆O₇P₂)(H₂O)₆]⁺ ⇌ [La(C₂H₅O₇P₂)(H₂O)₅] + H₂O + H⁺", "known_error": "Against 183 pKa values of complexes and oxoacids that were measured, or follow from measured constants, ωB97M-V's values with 12 outer waters were 1.6 powers of ten off on average (26% of their mean size), with a mean error of −0.3. The other methods' average misses were: PBE0-D3(BJ) 2.2, r²SCAN-D4 2.6, CCSD(T) 2.1 (on 81). Between like-charged cases that differ only in the ion or the ligand, the 1548 changes were off by 55% of their measured mean size, and 90% of the 1221 of a power of ten or more had the right sign. Within one oxidation state, the 563 changes were off by 80% of their measured mean size, and 85% of the 362 of a power of ten or more had the right sign. The check of ωB97M-V, whose marks were 2 powers of ten, 50% and 85%, was missed. For the 50 with this case's charges, the mean error was −0.1, with a standard deviation of 2.5. For the 4 with this ligand, the mean error was +0.4. Too few have this ion to give an error for those.", "scatter": "Independent searches of one solute's outer waters scatter by about 6 kJ/mol, which here is a standard deviation of about 1.4 in the value.", "pKa": {"ωB97M-V": 7.4, "PBE0-D3(BJ)": 5.4, "r²SCAN-D4": 5.4}, "agreement": "The 3 methods agree in sign, and span 2.0, or 27% of ωB97M-V's value. They share the structures and the model of the water, whose errors aren't in that spread."}, {"model": "with no outer waters", "equation": "[La(C₂H₆O₇P₂)(H₂O)₆]⁺ ⇌ [La(C₂H₅O₇P₂)(H₂O)₅] + H₂O + H⁺", "known_error": "Against 184 pKa values of complexes and oxoacids that were measured, or follow from measured constants, ωB97M-V's values with no outer waters were 3.7 powers of ten off on average (61% of their mean size), with a mean error of −1.6. The other methods' average misses were: PBE0-D3(BJ) 3.7, r²SCAN-D4 3.6, LC-ωPBE-D3(BJ) 3.8, CCSD(T) 4.3 (on 98). Between like-charged cases that differ only in the ion or the ligand, the 1583 changes were off by 91% of their measured mean size, and 87% of the 1256 of a power of ten or more had the right sign. Within one oxidation state, the 564 changes were off by 118% of their measured mean size, and 85% of the 363 of a power of ten or more had the right sign. The check of ωB97M-V, whose marks were 2 powers of ten, 50% and 85%, was missed. For the 50 with this case's charges, the mean error was −2.6, with a standard deviation of 3.1. For the 4 with this ligand, the mean error was +0.4. Too few have this ion to give an error for those.", "pKa": {"ωB97M-V": 4.7, "PBE0-D3(BJ)": 7.2, "r²SCAN-D4": 6.1, "LC-ωPBE-D3(BJ)": 7.0}, "agreement": "The 4 methods agree in sign, and span 2.5, or 53% of ωB97M-V's value. They share the structures and the model of the water, whose errors aren't in that spread.", "in_another_continuum": {"ωB97M-V in C-PCM": 4.9}}], "free_energy's_parts_kJ_per_mol": {"ωB97M-V energy in a vacuum": 1139.1, "ωB97M-V SMD solvation": 80.1, "the protons' cited hydration": -1112.5, "B3LYP-D4 nuclear motion, with spin and symmetry": -80.1, "total with no outer waters": 26.6, "ωB97M-V change to the model with outer waters": 15.5, "total with 12 outer waters": 42.2}, "species": [{"species": "[La(C₂H₆O₇P₂)(H₂O)₆]⁺", "spin": "singlet", "coordination_number": 8, "shape": "square antiprismatic", "bonds_to_the_centre": [{"donor": "phosphoryl O of C₂H₆O₇P₂", "B3LYP-D4_lengths_Å": [2.477, 2.489], "ωB97M-V_bond_orders": [0.39, 0.37]}, {"donor": "H₂O", "B3LYP-D4_lengths_Å": [2.651, 2.652, 2.656, 2.656, 2.657, 2.664], "ωB97M-V_bond_orders": [0.25, 0.25, 0.25, 0.24, 0.24, 0.24]}], "ωB97M-V_charges_e": {"La": 1.7, "C₂H₆O₇P₂": -1.4, "H₂O, on average": 0.12}, "the_ligands'_movable_protons_are_on": {"phosphoryl O": 2, "alcohol O": 1}, "most_positive_proton": {"on": "O", "ωB97M-V_charge_e": 0.432, "B3LYP-D4_bond_length_Å": 0.973}, "ωB97M-V_levels_eV": {"highest filled": -9.837, "lowest empty": 0.33}, "ωB97M-V_dipole_D": 30.15, "ωB97M-V_SMD_solvation_energy_kJ_per_mol": -589.7, "B3LYP-D4_zero_point_energy_kJ_per_mol": 655.7, "symmetry_number": 1.0, "searched": {"relaxations by the learned potential": 1232, "constitutions ranked by DFT": 128, "forms that DFT began to relax": 23}, "other_forms": [{"form": "[La(C₂H₆O₇P₂)(H₂O)₇]⁺", "spin": "singlet", "shape": "capped square antiprismatic", "donors": {"phosphoryl O of C₂H₆O₇P₂": 2, "H₂O": 7}, "the_ligands'_movable_protons_are_on": {"phosphoryl O": 2, "alcohol O": 1}, "free_energy_above_it_with_no_outer_waters_kJ_per_mol": {"ωB97M-V": 3.2, "PBE0-D3(BJ)": 4.1, "r²SCAN-D4": -1.4, "LC-ωPBE-D3(BJ)": 8.8}}, {"form": "[La(C₂H₆O₇P₂)(H₂O)₆]⁺", "spin": "singlet", "shape": "dodecahedral", "donors": {"phosphoryl O of C₂H₆O₇P₂": 2, "H₂O": 6}, "the_ligands'_movable_protons_are_on": {"phosphoryl O": 2, "alcohol O": 1}, "free_energy_above_it_with_no_outer_waters_kJ_per_mol": {"ωB97M-V": 1.7, "PBE0-D3(BJ)": 0.1, "r²SCAN-D4": -0.7, "LC-ωPBE-D3(BJ)": 2.5}}, {"form": "[La(C₂H₆O₇P₂)(H₂O)₅]⁺", "spin": "singlet", "shape": "capped octahedral", "donors": {"phosphoryl O of C₂H₆O₇P₂": 2, "H₂O": 5}, "the_ligands'_movable_protons_are_on": {"phosphoryl O": 2, "alcohol O": 1}, "free_energy_above_it_with_no_outer_waters_kJ_per_mol": {"ωB97M-V": 0.6, "PBE0-D3(BJ)": -4.3, "r²SCAN-D4": 1.2, "LC-ωPBE-D3(BJ)": -4.2}}, {"form": "[La(C₂H₆O₇P₂)(H₂O)₅]⁺", "spin": "singlet", "shape": "dodecahedral", "donors": {"phosphoryl O of C₂H₆O₇P₂": 2, "alcohol OH of C₂H₆O₇P₂": 1, "H₂O": 5}, "the_ligands'_movable_protons_are_on": {"phosphoryl O": 2, "alcohol O, bound to the centre": 1}, "free_energy_above_it_with_no_outer_waters_kJ_per_mol": {"ωB97M-V": 6.5, "PBE0-D3(BJ)": 7.6, "r²SCAN-D4": 9.8, "LC-ωPBE-D3(BJ)": 3.6}}], "B3LYP-D4_harmonic_wavenumbers_cm⁻¹": "69i 26 43 50 60 66 68 74 78 81 86 89 93 105 107 108 115 127 153 169 171 180 196 212 215 218 221 224 234 238 244 250 251 258 263 264 277 282 286 290 300 302 334 345 347 351 361 387 390 424 437 441 444 464 476 492 524 533 632 758 772 787 818 843 914 987 994 1041 1058 1092 1099 1129 1176 1201 1311 1381 1434 1446 1561 1564 1566 1571 1591 1606 3042 3126 3150 3389 3433 3746 3747 3755 3758 3758 3758 3760 3810 3811 3836 3837 3838 3839", "B3LYP-D4_atoms_Å": "La 0.000 0.000 0.000; O -2.016 1.407 0.390; P -2.919 1.428 1.605; O -4.098 2.495 1.365; O -2.277 1.762 2.917; C -3.758 -0.216 1.720; C -5.018 -0.144 2.583; O -4.090 -0.578 0.361; P -2.569 -1.482 2.392; O -1.267 -1.372 1.627; O -3.275 -2.880 1.980; O -2.522 -1.445 3.881; H -5.757 0.521 2.113; H -4.787 0.239 3.585; H -5.465 -1.145 2.689; O -1.961 -1.205 -1.317; O 0.401 1.277 2.294; O 2.435 1.041 -0.218; O -0.217 1.662 -2.071; O 1.104 -1.193 -2.094; O 1.691 -1.769 1.032; H -4.510 2.448 0.485; H -4.744 -1.296 0.378; H -3.179 -3.105 1.038; H -2.137 -0.855 -2.204; H -2.767 -1.000 -0.786; H 0.846 0.749 2.974; H -0.495 1.482 2.660; H 2.605 1.836 0.312; H 2.713 1.273 -1.118; H -1.094 2.061 -2.184; H 0.008 1.291 -2.939; H 1.816 -1.817 -1.878; H 0.484 -1.699 -2.644; H 1.395 -2.167 1.866; H 2.597 -1.464 1.201", "forms_compared_with_outer_waters": {"about": "Each is from its own search, and as DFT left it. Their free energies are by ωB97M-V and the learned potential's vibrations, and are unsure by about 10 kJ/mol. ", "forms": [{"form": "[La(C₂H₆O₇P₂)(H₂O)₆]⁺", "spin": "singlet", "shape": "square antiprismatic", "donors": {"phosphoryl O of C₂H₆O₇P₂": 2, "H₂O": 6}, "the_ligands'_movable_protons_are_on": {"phosphoryl O": 2, "alcohol O": 1}, "free_energy_kJ_per_mol": 0}, {"form": "[La(C₂H₆O₇P₂)(H₂O)₇]⁺", "spin": "singlet", "shape": "capped square antiprismatic", "donors": {"phosphoryl O of C₂H₆O₇P₂": 2, "H₂O": 7}, "the_ligands'_movable_protons_are_on": {"phosphoryl O": 2, "alcohol O": 1}, "free_energy_kJ_per_mol": 5}]}, "its_clusters_with_outer_waters": [{"hydrogen_bonds_given_to_the_outer_waters": 12, "hydrogen_bonds_taken_from_them": 7, "ωB97M-V_charge_on_them_e": 0.35, "B3LYP-D4_bonds_to_the_centre_Å": {"phosphoryl O of C₂H₆O₇P₂": [2.479, 2.542], "H₂O": [2.63, 2.638, 2.646, 2.657, 2.664, 2.688]}, "ωB97M-V_chemical_potential_less_that_with_no_outer_waters_kJ_per_mol": -44.7}], "the_first_cluster's_B3LYP-D4_atoms_Å": "La 0.000 0.000 0.000; O -2.308 0.962 0.460; P -3.212 0.734 1.661; O -4.572 1.533 1.448; O -2.624 1.119 2.988; C -3.693 -1.057 1.690; C -4.933 -1.289 2.554; O -3.972 -1.411 0.315; P -2.259 -2.087 2.281; O -0.993 -1.591 1.622; O -2.597 -3.540 1.699; O -2.283 -2.156 3.779; H -5.797 -0.775 2.111; H -4.781 -0.912 3.573; H -5.159 -2.365 2.613; O -1.798 -1.443 -1.336; O 0.118 1.283 2.324; O 2.232 1.403 -0.113; O -0.333 1.439 -2.245; O 1.305 -1.195 -1.946; O 1.918 -1.347 1.229; H -5.016 1.322 0.572; H -4.312 -2.322 0.293; H -2.131 -3.752 0.838; H -2.100 -1.145 -2.224; H -2.604 -1.384 -0.770; H 0.652 0.721 2.934; H -0.795 1.274 2.688; H 2.228 2.066 -0.843; H 2.994 0.806 -0.266; H -1.280 1.700 -2.288; H -0.195 0.841 -3.017; H 1.374 -2.131 -1.662; H 0.817 -1.170 -2.796; H 1.896 -1.127 2.192; H 2.805 -1.085 0.891; O 1.517 -3.551 -0.415; H 0.573 -3.819 -0.465; H 1.569 -2.900 0.319; O 4.182 -0.626 -0.150; H 5.043 -0.529 0.283; H 4.228 -1.472 -0.664; O -1.252 -3.975 -0.579; H -1.448 -3.110 -1.026; H -1.597 -4.666 -1.164; O 4.112 -3.065 -1.411; H 4.115 -3.011 -2.379; H 3.208 -3.365 -1.177; O -0.070 -1.996 5.271; H -0.890 -2.083 4.712; H 0.250 -2.903 5.394; O 1.610 -0.508 3.800; H 1.025 -1.074 4.377; H 2.355 -0.232 4.355; O 1.734 3.231 -2.109; H 2.258 3.192 -2.923; H 0.937 2.677 -2.286; O -0.149 -0.500 -4.209; H 0.153 -0.327 -5.114; H -1.131 -0.537 -4.243; O -3.094 1.827 -1.947; H -3.314 2.770 -1.945; H -2.858 1.587 -1.011; O -5.528 0.676 -0.905; H -5.182 -0.214 -0.689; H -4.836 1.058 -1.484; O -3.484 0.690 5.547; H -3.202 0.839 4.613; H -3.863 1.536 5.826; O -2.824 -0.350 -3.662; H -3.649 -0.714 -4.015; H -3.061 0.481 -3.195"}, {"species": "[La(C₂H₅O₇P₂)(H₂O)₅]", "spin": "singlet", "coordination_number": 8, "shape": "distorted dodecahedral", "bonds_to_the_centre": [{"donor": "phosphoryl O of C₂H₅O₇P₂", "B3LYP-D4_lengths_Å": [2.507, 2.557, 2.619], "ωB97M-V_bond_orders": [0.36, 0.35, 0.28]}, {"donor": "H₂O", "B3LYP-D4_lengths_Å": [2.64, 2.643, 2.671, 2.673, 2.674], "ωB97M-V_bond_orders": [0.25, 0.26, 0.24, 0.24, 0.23]}], "ωB97M-V_charges_e": {"La": 1.69, "C₂H₅O₇P₂": -2.26, "H₂O, on average": 0.11}, "the_ligands'_movable_protons_are_on": {"alcohol O": 1, "phosphoryl O": 1}, "most_positive_proton": {"on": "O", "ωB97M-V_charge_e": 0.428, "B3LYP-D4_bond_length_Å": 0.971}, "ωB97M-V_levels_eV": {"highest filled": -9.272, "lowest empty": 0.37}, "ωB97M-V_dipole_D": 33.92, "ωB97M-V_SMD_solvation_energy_kJ_per_mol": -478.7, "B3LYP-D4_zero_point_energy_kJ_per_mol": 561.3, "symmetry_number": 0.5, "searched": {"relaxations by the learned potential": 616, "constitutions ranked by DFT": 64, "forms that DFT began to relax": 18}, "other_forms": [{"form": "[La(C₂H₅O₇P₂)(H₂O)₇]", "spin": "singlet", "shape": "tricapped trigonal prismatic", "donors": {"phosphoryl O of C₂H₅O₇P₂": 2, "H₂O": 7}, "the_ligands'_movable_protons_are_on": {"alcohol O": 1, "phosphoryl O": 1}, "free_energy_above_it_with_no_outer_waters_kJ_per_mol": {"ωB97M-V": 16.5, "PBE0-D3(BJ)": 14.8, "r²SCAN-D4": 9.8, "LC-ωPBE-D3(BJ)": 21.4}}, {"form": "[La(C₂H₅O₇P₂)(H₂O)₆]", "spin": "singlet", "shape": "dodecahedral", "donors": {"phosphoryl O of C₂H₅O₇P₂": 2, "H₂O": 6}, "the_ligands'_movable_protons_are_on": {"alcohol O": 1, "phosphoryl O": 1}, "free_energy_above_it_with_no_outer_waters_kJ_per_mol": {"ωB97M-V": 12.3, "PBE0-D3(BJ)": 10.2, "r²SCAN-D4": 7.5, "LC-ωPBE-D3(BJ)": 14.5}}], "B3LYP-D4_harmonic_wavenumbers_cm⁻¹": "17i 43 50 55 60 66 74 80 86 91 93 103 111 119 129 142 145 156 167 183 201 203 209 217 224 227 232 235 243 248 250 266 282 293 297 299 307 330 351 353 356 370 390 405 446 454 460 485 510 534 544 629 642 779 801 835 909 949 983 1001 1037 1069 1112 1123 1143 1157 1311 1382 1433 1445 1560 1563 1566 1567 1588 3038 3121 3141 3361 3533 3708 3748 3758 3759 3761 3809 3811 3837 3839 3840", "B3LYP-D4_atoms_Å": "La 0.000 0.000 0.000; O -0.480 2.418 -0.677; P 0.946 2.822 -1.123; O 1.723 1.498 -1.284; O 1.013 3.770 -2.290; C 1.673 3.646 0.390; C 2.885 4.511 0.062; O 0.659 4.497 0.967; P 2.095 2.369 1.661; O 0.877 1.473 1.829; O 2.313 3.219 3.018; O 3.393 1.662 1.394; H 3.670 3.912 -0.421; H 2.592 5.319 -0.623; H 3.305 4.960 0.975; O -0.412 -2.640 -0.053; O -1.366 -0.619 2.177; O 0.764 -0.731 -2.456; O -2.432 -0.172 -1.012; O 2.488 -0.823 0.514; H -0.192 4.030 0.893; H 1.538 3.749 3.274; H -0.227 -3.133 0.762; H 0.035 -3.138 -0.755; H -0.923 -0.466 3.027; H -1.767 -1.499 2.249; H 1.353 0.056 -2.452; H 1.350 -1.500 -2.536; H -2.713 -1.036 -1.353; H -2.644 0.461 -1.716; H 2.561 -1.471 1.231; H 2.943 -0.009 0.848", "forms_compared_with_outer_waters": {"about": "Each is from its own search, and as DFT left it. Their free energies are by ωB97M-V and the learned potential's vibrations, and are unsure by about 10 kJ/mol. ", "forms": [{"form": "[La(C₂H₅O₇P₂)(H₂O)₅]", "spin": "singlet", "shape": "dodecahedral", "donors": {"phosphoryl O of C₂H₅O₇P₂": 3, "H₂O": 5}, "the_ligands'_movable_protons_are_on": {"alcohol O": 1, "phosphoryl O": 1}, "free_energy_kJ_per_mol": 0}, {"form": "[La(C₂H₅O₇P₂)(H₂O)₆]", "spin": "singlet", "shape": "square antiprismatic", "donors": {"phosphoryl O of C₂H₅O₇P₂": 2, "H₂O": 6}, "the_ligands'_movable_protons_are_on": {"alcohol O": 1, "phosphoryl O": 1}, "free_energy_kJ_per_mol": 1}]}, "its_clusters_with_outer_waters": [{"hydrogen_bonds_given_to_the_outer_waters": 9, "hydrogen_bonds_taken_from_them": 9, "ωB97M-V_charge_on_them_e": -0.04, "B3LYP-D4_bonds_to_the_centre_Å": {"phosphoryl O of C₂H₅O₇P₂": [2.571, 2.577, 2.603], "H₂O": [2.628, 2.63, 2.636, 2.668, 2.696]}, "ωB97M-V_chemical_potential_less_that_with_no_outer_waters_kJ_per_mol": -45.3}], "the_first_cluster's_B3LYP-D4_atoms_Å": "La 0.000 0.000 0.000; O -0.757 2.477 -0.266; P 0.621 3.063 -0.635; O 1.544 1.857 -0.882; O 0.591 4.088 -1.747; C 1.237 3.803 0.953; C 2.354 4.817 0.736; O 0.143 4.468 1.611; P 1.798 2.425 2.068; O 0.717 1.354 2.073; O 1.872 3.107 3.526; O 3.191 1.941 1.767; H 3.193 4.360 0.195; H 1.975 5.663 0.144; H 2.726 5.200 1.699; O 0.162 -2.630 -0.025; O -1.691 -0.709 1.883; O 0.385 -0.565 -2.579; O -2.453 -0.125 -0.940; O 2.620 -0.498 0.396; H -0.658 3.930 1.481; H 1.031 3.499 3.820; H 0.580 -2.886 0.843; H 0.763 -2.914 -0.752; H -1.165 -0.927 2.682; H -2.126 -1.529 1.574; H 1.119 -0.011 -2.945; H 0.708 -1.491 -2.640; H -2.710 -1.063 -0.831; H -2.437 0.080 -1.907; H 2.971 -1.191 1.003; H 2.943 0.349 0.779; O -3.191 3.250 -1.043; H -3.716 2.436 -1.072; H -2.302 2.961 -0.701; O 1.816 3.630 -4.166; H 2.572 4.229 -4.246; H 1.422 3.830 -3.280; O 1.177 -3.092 2.438; H 0.841 -2.318 2.944; H 2.141 -2.916 2.382; O 2.483 1.080 -3.214; H 2.226 1.421 -2.313; H 2.344 1.871 -3.779; O 1.713 -2.978 -2.263; H 1.885 -3.742 -2.832; H 2.547 -2.438 -2.244; O 4.280 0.151 3.543; H 3.883 0.823 2.934; H 3.798 0.253 4.377; O -1.641 3.386 -3.388; H -0.827 3.642 -2.902; H -2.331 3.426 -2.689; O -2.566 -2.720 0.099; H -3.015 -3.576 0.032; H -1.604 -2.898 -0.027; O 3.744 -1.186 -2.034; H 3.418 -0.895 -1.149; H 3.474 -0.454 -2.624; O 0.341 -0.766 3.725; H 0.359 -0.557 4.670; H 0.584 0.065 3.245; O 3.781 -2.173 2.247; H 4.616 -2.593 1.994; H 4.021 -1.381 2.797; O -1.953 0.585 -3.556; H -1.088 0.160 -3.368; H -1.776 1.554 -3.525"}], "run_times": ["a search by a learned potential (OrbMol-v2, with a cheap continuum), with single points and forces by B3LYP-D4 in C-PCM water in PySCF, 3 runs (41 to 42 atoms): 1,889 to 2,352 s each on 16 vCPUs (AMD EPYC).", "relaxation of the likeliest forms by B3LYP-D4 in C-PCM water, in PySCF, 6 runs (38 to 42 atoms): 1,031 to 4,958 s each on 16 vCPUs (AMD EPYC).", "a search by a learned potential (OrbMol-v2, with a cheap continuum and a closed-shell stand-in for the centre), with single points and forces by B3LYP-D4 in C-PCM water in PySCF, 3 runs (41 to 42 atoms): 2,111 to 3,152 s each on 16 vCPUs (AMD EPYC).", "a search by a learned potential (OrbMol-v2, with a cheap continuum), with single points by B3LYP-D4 in C-PCM water in PySCF (3 atoms): 18 s on 8 vCPUs (AMD EPYC).", "relaxation of the likeliest forms by B3LYP-D4 in C-PCM water, in PySCF (3 atoms): 17 s on 4 vCPUs (AMD EPYC).", "vibrations by B3LYP-D4 in C-PCM water, in PySCF (3 atoms): 5 s on 4 vCPUs (AMD EPYC).", "def2-TZVPD single points in PySCF, in four functionals in SMD water, and in ωB97M-V also in C-PCM and a vacuum (3 atoms): 11 s on 4 vCPUs (AMD EPYC).", "def2-TZVPD single points in PySCF, in four functionals in SMD water, and in ωB97M-V also in C-PCM and a vacuum, 12 runs (35 to 42 atoms): 986 to 1,702 s each on 16 vCPUs (AMD EPYC, Intel Xeon).", "def2-TZVPD single points in PySCF, in four functionals in SMD water, and in ωB97M-V also in C-PCM and a vacuum, 7 runs (29 to 33 atoms): 874 to 1,940 s each on 8 vCPUs (AMD EPYC, Intel Xeon).", "vibrations by B3LYP-D4 in C-PCM water, in PySCF, 12 runs (32 to 39 atoms): 1,010 to 2,660 s each on 32 vCPUs (AMD EPYC, Intel Xeon).", "a search of outer waters by a learned potential (OrbMol-v2, with a cheap continuum), 4 runs (68 to 75 atoms): 1,025 to 2,715 s each on 32 vCPUs (AMD EPYC, Intel Xeon).", "relaxation with outer waters by B3LYP-D4 in C-PCM water, in PySCF, 8 runs (68 to 75 atoms): 1,451 to 7,594 s each on 32 vCPUs (AMD EPYC, Intel Xeon).", "a search of outer waters by a learned potential (OrbMol-v2, with a cheap continuum), with a closed-shell stand-in for the centre, 4 runs (68 to 75 atoms): 2,273 to 4,043 s each on 32 vCPUs (AMD EPYC).", "def2-TZVPD single points in PySCF, in three functionals in SMD water, 4 runs (68 to 75 atoms): 1,138 to 1,552 s each on 60 vCPUs (AMD EPYC, Intel Xeon).", "vibrations with outer waters by B3LYP-D4 in C-PCM water, in PySCF, 11 runs (68 to 72 atoms): 2,603 to 7,648 s each on 32 vCPUs (AMD EPYC, Intel Xeon)."]}